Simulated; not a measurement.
{"formula": "TiAuAl", "space_group": "P6_3/mmc", "property": "shifts of the vibrations at Γ with pressure", "method": {"name": "harmonic modes at Γ, from force constants by displacements in r²SCAN, in cells with 2% less and more volume, with the shape and atoms relaxed, in the same magnetic order", "program": "The DFT code, with our own scripts for the modes and their slopes", "known_error": "In our only test on a metal, Sb, the slope was nearly twice the measured one, while in 14 insulators without moments, half of 62 measured slopes, all under 10 cm⁻¹ per GPa, were met within 0.4."}, "notes": ["A Grüneisen parameter is −d ln ν/d ln V, and a slope is that times the frequency over the bulk modulus, both at zero pressure and 0 K.", "Under 50 cm⁻¹ neither a Grüneisen parameter nor a slope counts as a value, since a small error in the forces can change them much.", "In our tests, two codes' Grüneisen parameters differed by up to 0.15 for lines above 170 cm⁻¹, and mostly by up to 0.4 for those from 90 to 150, and none under 90 was compared. For a line near 90 cm⁻¹ that pressure softens fast, they were −5.9 and −4.4.", "In our tests on 20 non-magnetic metals in r²SCAN, 1.5 times the k-points along each axis changed the highest line's Grüneisen parameter by 3% or less in 18, and by 10 and 14% in the other two.", "The magnetic order lowers the symmetry, and so splits some lines. Their means are given.", "The k-points can move a metal's low modes far: in our tests a denser mesh raised one by half in one metal, and made a large imaginary one real in another.", "The values leave out spin–orbit coupling.", "The remaining notes are on the crystal's structure and ground state.", "r²SCAN can give a metal moments that are too large, or that the real one lacks, and can choose the wrong order."], "caution": "Some of these results are doubtful; see the notes after them.", "structure": {"cell": {"a": 4.406, "c": 5.844}, "sites": [["Ti", "2a", 0, 0, 0], ["Au", "2c", "1/3", "2/3", 0.25], ["Al", "2d", "1/3", "2/3", 0.75]], "relaxed_in": "r²SCAN", "starting_structure": "a calculated one from the Materials Project"}, "values": {"highest_mode_slope_cm-1_per_GPa": 3.9, "highest_mode_gruneisen_parameter": 1.53, "least_gruneisen_parameter_of_modes_from_50_cm-1": 1.29, "modes": [{"frequency_cm-1": 49, "symmetry": "A2u", "allowed_in": "infrared", "gruneisen_parameter": null, "slope_cm-1_per_GPa": null, "kinetic_energy_and_motion": "Al 41%, Ti 32%, Au 27%"}, {"frequency_cm-1": 82, "symmetry": "B1g", "allowed_in": "neither Raman nor infrared", "gruneisen_parameter": 1.7, "slope_cm-1_per_GPa": 1.1, "kinetic_energy_and_motion": "Au 98%"}, {"frequency_cm-1": 90, "symmetry": "E2g", "allowed_in": "Raman", "gruneisen_parameter": 2.1, "slope_cm-1_per_GPa": 1.4, "kinetic_energy_and_motion": "Au 93%"}, {"frequency_cm-1": 191, "symmetry": "B1g", "allowed_in": "neither Raman nor infrared", "gruneisen_parameter": 2.18, "slope_cm-1_per_GPa": 3.1, "kinetic_energy_and_motion": "Al 98%"}, {"frequency_cm-1": 197, "symmetry": "E1u", "allowed_in": "infrared", "gruneisen_parameter": 2.07, "slope_cm-1_per_GPa": 3.0, "kinetic_energy_and_motion": "Ti 74%, Au 24%"}, {"frequency_cm-1": 210, "symmetry": "E2u", "allowed_in": "neither Raman nor infrared", "gruneisen_parameter": 1.29, "slope_cm-1_per_GPa": 2.0, "kinetic_energy_and_motion": "Ti 100%"}, {"frequency_cm-1": 216, "symmetry": "A2u", "allowed_in": "infrared", "gruneisen_parameter": 1.96, "slope_cm-1_per_GPa": 3.2, "kinetic_energy_and_motion": "Ti 50%, Al 49%"}, {"frequency_cm-1": 220, "symmetry": "B2u", "allowed_in": "neither Raman nor infrared", "gruneisen_parameter": 1.89, "slope_cm-1_per_GPa": 3.1, "kinetic_energy_and_motion": "Ti 100%"}, {"frequency_cm-1": 325, "symmetry": "E2g", "allowed_in": "Raman", "gruneisen_parameter": 1.62, "slope_cm-1_per_GPa": 3.9, "kinetic_energy_and_motion": "Al 93%"}, {"frequency_cm-1": 338, "symmetry": "E1u", "allowed_in": "infrared", "gruneisen_parameter": 1.53, "slope_cm-1_per_GPa": 3.9, "kinetic_energy_and_motion": "Al 87%"}], "bulk_modulus_GPa": 134, "percent_change_of_axes_for_1_percent_of_volume": {"a": 0.26, "c": 0.48}}, "ground_state": {"method": "r²SCAN", "program": "dft", "energy_above_hull_meV_per_atom": 0, "magnetic_order": "antiferromagnetic"}, "notes_on_the_results": {"notes": ["If it's really a metal, free electrons largely hide the infrared lines.", "A separate calculation of its harmonic spectrum, by frozen waves, found no imaginary mode at its own wavevectors.", "The remaining notes are on the crystal's structure and ground state.", "A non-collinear magnetic order, of which none was calculated, is likely to be lower."]}, "run_times": {"this_property": ["r²SCAN relaxation in a fixed cell, 6 runs (12 atoms, 480 k-points, spin-polarised): from 20 s (1 step) to 27 s (3 steps) on 16 vCPUs, summing to 2.3 min.", "r²SCAN finite-difference Γ-point phonons with their ground state, 3 runs (12 atoms, 480 k-points, spin-polarised): 14 min each on 16 vCPUs (AMD EPYC), summing to 43 min.", "Together these used 12 vCPU-hours."]}}